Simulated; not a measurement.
{"formula": "RbCoPuCl6", "space_group": "P312", "property": "magnetic ground state among collinear orders", "method": {"name": "r²SCAN+U (U = 2.3 eV on Co and 1 eV on Pu)", "program": "dft", "known_error": "On oxides and halides with a U in our tests, it told rightly whether a magnet has a net moment or is an antiferromagnet in 158 of 184, missed measured ordered moments by 0.3 μB on average, and gave an order to 10 of 11 that really have none."}, "notes": ["The moments are spins alone, and a site's is that within a sphere whose radius is about 0.4 of its atom's shortest bond.", "The values with spin–orbit coupling rest on a further run, with no atom moved and the spins started along c. All the others leave it out. A small change in an actinide's spin doesn't show that the coupling matters little.", "The moments on plutonium are the spins alone, without the orbital moment, which opposes the spin and is usually as large or larger. The real moments on plutonium, and their order, may be quite different, or they may vanish. With five 5f electrons plutonium's real moment is about 1 μB at most, and with six it is zero, so a larger spin here doesn't mean a larger real moment.", "In our tests on five chlorides and bromides, the gap in r²SCAN with a U was up to 1.5 eV too narrow.", "With spin–orbit coupling a gap in r²SCAN+U is usually too narrow, so it needn't be nearer the real one than the gap without."], "caution": "Some of these results are doubtful; see the notes after them.", "values": {"magnetic_order": "ferrimagnetic", "kind_of_order_is_decided_in_this_method": false, "net_moment_μB_per_formula_unit": 2.0, "magnetisation_T": 0.081, "site_moments_μB": {"Co": -2.69, "Pu": 4.72, "Cl": -0.05}, "with_spin_orbit": {"sizes_of_spin_moments_μB": {"Co": 2.69, "Pu": 4.56}, "net_spin_moment_μB_per_formula_unit": 1.86}, "without_it_on_the_same_k_points": {"sizes_of_spin_moments_μB": {"Co": 2.69, "Pu": 4.72}, "net_spin_moment_μB_per_formula_unit": 2.0}, "list_of_orders": [{"order": "the ground state's order (spins opposed in all of the Co–Pu pairs at 3.93 Å and none of the Co–Co pairs at 7.23 Å)", "energy_meV_per_magnetic_atom": -4.9}, {"order": "spins opposed in all of the Co–Pu pairs at 3.93 Å and all of the Co–Co pairs at 7.23 Å", "energy_meV_per_magnetic_atom": -4.9}, {"order": "spins opposed in 2/3 of the Co–Pu pairs at 3.93 Å and all of the Co–Co pairs at 7.23 Å", "energy_meV_per_magnetic_atom": -3.1}, {"order": "parallel spins", "energy_meV_per_magnetic_atom": 0}]}, "structure": {"cell": {"a": 6.796, "c": 7.236}, "sites": [["Rb", "1a", 0, 0, 0], ["Co", "1d", "1/3", "2/3", 0.5], ["Pu", "1f", "2/3", "1/3", 0.5], ["Cl", "6l", 0.029, 0.3775, 0.6986]], "relaxed_in": "r²SCAN+U (U = 2.3 eV on Co and 1 eV on Pu)", "starting_structure": "a calculated one from the Alexandria database"}, "ground_state": {"method": "r²SCAN+U", "program": "dft", "energy_above_hull_meV_per_atom": 41}, "notes_on_the_results": {"notes": ["By their coarse meshes of k-points, the list's energies can be several meV off.", "The magnetic order is undecided, since the lowest states are too close to rank with confidence. One of them has opposed spins and no net moment, and the values are for another. Spins are opposed in all of the Co–Pu pairs at 3.92 Å.", "This is the lowest state found from eight collinear starts. The list's distances and energies, per Co or Pu atom, are from rougher runs with fewer k-points, on the structure relaxed from parallel spins. With the two compared states relaxed and with the full k-points, this state lies 5.0 meV per Co or Pu atom below parallel spins. The list leaves out further states, from −3.1 up.", "An order of the f orbitals shifts atoms by up to 0.02 Å, which is averaged out in the structure that is given.", "The electrons with a U may settle in several states, and this is the lowest that a search found in this cell. The orbitals with a U have less symmetry than the starting structure, and the atoms were free to follow."]}}